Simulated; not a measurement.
{"molecule": "MoCp(CO)2(NO)", "what": "The cross section and rate for the ionisation of dicarbonyl(cyclopentadienyl)(nitrosyl)molybdenum by electrons, with its polarisability, in the gas", "formula": "C7H5MoNO3", "ligands": {"Cp": "cyclopentadienyl", "CO": "carbonyl", "NO": "nitrosyl"}, "about": "Each species is calculated as one molecule in vacuum, in its lowest form found. Molecules are chosen to fill series, and some have never been made.", "series": ["The ions of MCp(CO)2(NO), in the gas", "The ions of Mo(CO)2(NO)X, in the gas", "The ions of MoCp(CO)ₙ(NO), in the gas"], "method": {"structure": "The lowest form found of the neutral, a singlet, from starts that the learned potential OrbMol-v2 proposed. It was relaxed in ωB97X-D3(BJ), in PySCF.", "cross_section": "The binary-encounter-Bethe (BEB) model of Kim and Rudd (Phys. Rev. A 50, 3954), a formula with no fitted constant, on the binding and kinetic energies of Hartree–Fock orbitals from PySCF 2.15.1. Those are in def2-TZVP. The level with the largest share (92%) of the orbital that ωB97X-D3(BJ)'s ion lacks is moved to ωB97M-V's vertical ionisation energy, as is any that lies above that, and the others keep Hartree–Fock's energies, which are often too deep. The rates depend strongly on those levels, so they're rougher than the peak. It's the total over all the ions that a collision gives, but leaves out excitation followed by autoionisation. Orbitals of like energies are listed together. Atoms beyond Ne have that basis uncontracted, and SBKJC core potentials, after Huo and Kim (Chem. Phys. Lett. 319, 576). Ionisation from those cores is left out.", "on_G₀W₀'s_levels": "The same sum, on ωB97X-D3(BJ)'s orbitals in that basis, with their binding energies from PySCF's G₀W₀ (density-fitted, by analytic continuation), and with no level moved. Each estimates a band of the photoelectron spectrum, without spin–orbit coupling, though beyond about 20 eV a real band often breaks up into satellites. Levels that DFT puts deeper than 40 eV only keep DFT's energies, and are marked so. A level's make-up is Löwdin's, in the free atoms' orbitals.", "dipole_and_polarisability": "ωB97M-V without its VV10 term, in PySCF, with all electrons in x2c-TZVPPall and diffuse functions. The polarisability is the electronic part alone, from the dipole in small static fields."}, "checks_against_measurements": ["On 1 measured peak cross section of a transition metal's compound, BEB on Hartree–Fock's levels is off by 0.30 Å² (2.0%), but that is too few to judge. BEB on G₀W₀'s levels is off by 9.7%.", "The rates, and the cross sections away from the peak, aren't checked.", "On 23 measured first photoelectron bands of transition metals' compounds (mostly closed shells), G₀W₀ is off by a mean of 0.25 eV (2.6%) and at most 0.7 eV, which passes the limit of 5% that was set beforehand. Their deeper levels aren't checked.", "On 16 measured polarisabilities (of hydrides, halides, three metallocenes and OsO4), ωB97M-V is off by a mean of 0.31 Å³ (3.6%), which passes the limit of 6% that was set beforehand, as do its trends. It had no case like this one, so this counts as unchecked."], "doubts": ["Some of these results are doubtful; see the notes after them."], "vertical_ionisation_energy_eV": {"ωB97M-V": 7.74, "PBE0-D3(BJ)": 7.83, "r²SCAN-D4": 7.85, "B2GP-PLYP-D3(BJ)": 8.52}, "Hartree–Fock_orbitals_[binding_eV,kinetic_eV,electrons]": [[8.7, 43.3, 2, "moved to the ionisation energy"], [8.7, 48.6, 2], [9.0, 49.4, 2], [10.4, 34.3, 4], [14.9, 30.6, 2], [15.2, 36.7, 4], [15.9, 35.1, 4], [17.0, 53.2, 6], [17.3, 50.9, 4], [17.6, 48.9, 2], [18.1, 49.6, 4], [19.1, 65.2, 2], [20.1, 26.4, 2], [21.0, 36.3, 4], [21.8, 67.8, 4], [25.4, 73.2, 2], [27.1, 41.4, 4], [32.8, 38.6, 2], [40.8, 77.3, 4], [41.9, 75.1, 2], [51.0, 49.2, 6], [82.1, 32.7, 2], [307.5, 436.0, 14], [428.2, 602.3, 2], [561.6, 794.5, 6]], "BEB_cross_section_Å²": {"8 eV": 0.0499, "10 eV": 0.763, "12 eV": 2.04, "15 eV": 3.87, "20 eV": 7.66, "30 eV": 14.6, "50 eV": 20.9, "70 eV": 22.7, "100 eV": 22.6, "200 eV": 18.7, "500 eV": 11.3, "1000 eV": 6.96}, "its_peak": {"eV": 83, "Å²": 22.9}, "BEB_rate_coefficient_for_Maxwellian_electrons_m³_per_s": {"kT = 2 eV": {"value": 1e-15, "with_the_methods'_highest_and_lowest_ionisation_energies": [8.2e-16, 1e-15]}, "kT = 3 eV": {"value": 6e-15, "with_the_methods'_highest_and_lowest_ionisation_energies": [5.3e-15, 6e-15]}, "kT = 5 eV": {"value": 3.2e-14, "with_the_methods'_highest_and_lowest_ionisation_energies": [3e-14, 3.2e-14]}, "kT = 10 eV": {"value": 1.5e-13, "with_the_methods'_highest_and_lowest_ionisation_energies": [1.5e-13, 1.5e-13]}}, "on_G₀W₀'s_levels": {"G₀W₀_levels_[binding_eV,kinetic_eV,electrons,make-up]": [[7.7, 46.2, 2, "58% Mo 4d, 22% C 2p"], [8.2, 52.2, 2, "35% Mo 4d, 33% O 2p"], [8.5, 53.7, 2, "50% Mo 4d, 34% O 2p"], [10.0, 35.2, 4, "74% C 2p"], [13.4, 35.3, 2, "75% C 2p"], [13.8, 37.3, 4, "78% C 2p"], [14.3, 37.1, 4, "66% C 2p, 24% H 1s"], [14.6, 50.5, 2, "29% O 2p, 27% C 2p"], [15.2, 54.2, 6, "63% O 2p, 26% C 2p"], [15.4, 49.6, 6, "46% O 2p, 25% C 2p"], [15.6, 51.2, 2, "46% O 2p, 39% N 2p"], [16.3, 65.7, 2, "42% O 2p, 20% N 2p"], [18.1, 27.1, 2, "54% C 2p, 28% H 1s"], [18.4, 65.4, 2, "46% O 2p, 20% C 2s"], [18.6, 42.3, 4, "40% C 2p, 24% C 2s"], [18.6, 57.7, 2, "32% O 2p, 24% C 2s"], [21.0, 74.4, 2, "35% N 2s, 22% O 2s"], [23.2, 42.2, 4, "55% C 2s, 29% C 2p"], [27.5, 39.2, 2, "62% C 2s, 24% C 2p"], [34.2, 78.5, 4, "57% O 2s"], [35.1, 76.3, 2, "46% O 2s, 26% N 2s"], [45.3, 49.3, 6, "96% Mo 4p", "DFT's"], [72.2, 33.0, 2, "93% Mo 4s", "DFT's"], [281.2, 435.4, 14, "99% C 1s", "DFT's"], [396.1, 601.4, 2, "100% N 1s", "DFT's"], [524.9, 793.7, 6, "100% O 1s", "DFT's"]], "BEB_cross_section_Å²": {"8 eV": 0.0471, "10 eV": 0.931, "12 eV": 2.38, "15 eV": 4.58, "20 eV": 9.83, "30 eV": 17.9, "50 eV": 24.8, "70 eV": 26.6, "100 eV": 26.3, "200 eV": 21.4, "500 eV": 12.9, "1000 eV": 7.89}, "its_peak": {"eV": 79, "Å²": 26.7}, "BEB_rate_coefficient_for_Maxwellian_electrons_m³_per_s": {"kT = 2 eV": 1.2e-15, "kT = 3 eV": 7.4e-15, "kT = 5 eV": 4e-14, "kT = 10 eV": 1.9e-13}, "agreement": "Its first level, at 7.74 eV, is within 1% of ωB97M-V's vertical ionisation energy. Its peak is 17% above that on Hartree–Fock's levels, and its rate at kT = 3 eV is 22% above theirs."}, "in_ωB97M-V": {"dipole_moment_D": 3.66, "mean_polarisability_Å³": 20.5}, "atoms_in_ωB97X-D3(BJ)_Å": "Mo 0.000 0.000 0.000; C -2.299 0.372 -0.032; C -1.952 -0.202 -1.290; C -1.116 0.734 -1.975; C -0.945 1.866 -1.145; C -1.672 1.649 0.067; H -2.939 -0.084 0.722; H -2.295 -1.160 -1.679; H -0.681 0.596 -2.965; H -0.355 2.751 -1.385; H -1.764 2.351 0.895; C 1.222 -1.196 -1.023; O 1.897 -1.900 -1.625; C 1.573 1.057 0.618; O 2.456 1.686 0.989; N 0.109 -1.060 1.434; O 0.129 -1.746 2.375", "notes_on_the_results": {"doubts": ["The double hybrid lies 0.67 eV outside the other functionals' range for the vertical ionisation energy. Either side may be wrong, as where one determinant describes a species badly.", "In the reference determinant of B2GP-PLYP-D3(BJ), MoCp(CO)2(NO)⁺ at the neutral's structure is a mixture of spins (⟨S²⟩ is 1.22, against 0.75 for a pure doublet), which makes B2GP-PLYP-D3(BJ) less sure."]}, "run_times": ["ωB97X-D3(BJ) relaxations of a neutral species, with its vibrations, and its single points in four functionals and with spin–orbit coupling, and its ions at that structure, its Hartree–Fock orbitals and its dipole in small fields, in PySCF (17 atoms): 1,728 s on 16 vCPUs (AMD EPYC).", "ωB97X-D3(BJ) single points of a neutral and its cation, with the neutral's Hartree–Fock orbitals and G0W0 levels, in PySCF (17 atoms): 256 s on 16 vCPUs (AMD EPYC)."]}